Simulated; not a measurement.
{"formula": "Rh2GeAs", "space_group": "Pmn2_1", "property": "plasma frequency and Fermi velocity", "method": {"name": "r²SCAN", "program": "The DFT code and BoltzTraP2 26.3.1", "known_error": "In our tests on 28 metals, its plasma frequencies missed the measured ones by 13% in the median and were mostly too high, most of all in the magnets Fe and FeSn, at 1.7 and 2.6 times the measured."}, "notes": ["BoltzTraP2 interpolated the bands from 275 irreducible k-points. The sums over the Fermi surface are at 300 K, without spin–orbit coupling. The plasma frequency is Drude's, unscreened. All electrons are taken to have one mean free path λ, which isn't calculated. Correlations that make electrons heavier are left out."], "structure": {"cell": {"a": 3.575, "b": 5.554, "c": 6.177}, "sites": [["Rh", "2a", 0, 0.2484, 0], ["Rh", "2a", 0, 0.7533, 0.0989], ["Ge", "2a", 0, 0.5531, 0.7139], ["As", "2a", 0, 0.0645, 0.3772]], "relaxed_in": "r²SCAN", "starting_structure": "a calculated one from the Open Quantum Materials Database"}, "values": {"plasma_frequency_eV": 3.61, "rms_fermi_velocity_1e5_m_per_s": 6.97, "resistivity_times_mean_free_path_1e-16_ohm_m2": 26.8, "lowest_plasma_frequency_eV": 2.45, "highest_plasma_frequency_eV": 4.84, "resistivity_times_mean_free_path_along_best_axis_1e-16_ohm_m2": 14.9, "resistivity_times_mean_free_path_along_worst_axis_1e-16_ohm_m2": 61.4}, "ground_state": {"method": "r²SCAN", "program": "dft", "energy_above_hull_meV_per_atom": 0, "magnetic_order": "none"}, "notes_on_the_results": {"notes": ["The plasma frequency is 4.84 eV along a, 3.10 along c and 2.45 along b, with a root mean square of 3.61. On their own k-mesh, these sums have 0.16 states per eV and atom at the Fermi level.", "The resistivity times λ is 14.9 × 10⁻¹⁶ Ω m² along a, 35.0 along c and 61.4 along b, with a harmonic mean of 26.8."]}, "run_times": {"this_property": ["r²SCAN single point with band energies (8 atoms, 360 k-points, bands at 117 k-points): 29 s on 4 vCPUs (AMD EPYC).", "r²SCAN single point with band energies, 2 runs (8 atoms, 360 k-points): 15 s (bands at 275 k-points) and 19 s (bands at 320 k-points) on 16 vCPUs (AMD EPYC).", "BoltzTraP2, band interpolation and Boltzmann transport, 2 runs (8 atoms): 4 s (5 bands, 275 irreducible k-points) and 5 s (4 bands, 117 irreducible k-points) on 4 vCPUs (AMD EPYC).", "Together these used 12 vCPU-minutes."]}}